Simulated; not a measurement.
{"formula": "Pt3Bi2Sb", "space_group": "Cmcm", "property": "electric field gradients and quadrupole couplings", "method": {"name": "r²SCAN", "program": "dft", "known_error": "These runs use's own PAW data, which differ from the ground state's."}, "notes": ["Spin–orbit coupling is left out, which can move the gradients at and beside Pt, Bi and Sb. In our tests it moved some heavy elements' by next to nothing, and Bi's in Bi₂Se₃ by over half."], "caution": "Some of these results are doubtful; see the notes after them.", "values": {"sites": {"Pt1": {"Vzz_1e21_V_per_m2": -12.4, "asymmetry": 0.13}, "Pt2": {"Vzz_1e21_V_per_m2": -14.1, "asymmetry": 0.18}, "Bi": {"Vzz_1e21_V_per_m2": -4.21, "asymmetry": 0.2, "Vzz_axis": "at 39° to its shortest bond (to Pt)", "isotope": "209Bi", "quadrupole_coupling_size_MHz": 43.0, "highest_NQR_line_MHz": 7.14}, "Sb": {"Vzz_1e21_V_per_m2": null}}}, "structure": {"cell": {"a": 12.968, "b": 7.449, "c": 5.534}, "sites": [["Pt", "4a", 0, 0, 0], ["Pt", "8e", 0.3477, 0, 0], ["Bi", "8g", 0.1711, 0.163, 0.25], ["Sb", "4c", 0, 0.6755, 0.25]], "relaxed_in": "r²SCAN", "starting_structure": "a calculated one from the Alexandria database"}, "ground_state": {"method": "r²SCAN", "program": "dft", "energy_above_hull_meV_per_atom": 0, "magnetic_order": "none"}, "notes_on_the_results": {"notes": ["The gradients are for atoms at rest. Vzz is the tensor's principal value of largest size. A coupling is the size of eQVzz/h, for the isotope's tabulated quadrupole moment Q (Stone, IAEA, INDC(NDS)-0833, 2021, and for Bi arXiv:2503.19488). A site's number counts its element's sites in the structure's order.", "In 10²¹ V/m², Vzz comes out as +0.75 (asymmetry 0.57) at Sb. That isn't given as a value, since it changes much with the k-points.", "At Bi, a coarser mesh of k-points changes the gradient by 11%.", "By Löwdin's projections in the DFT code, Bi's p orbital along the axis of Vzz holds 1.04 electrons, and the two across it 1.02 each on average. These counts move charge from anions to cations, so they compare only between sites with like neighbours, and to about 0.03 electron. In our tests an imbalance of under 0.2 electron followed the gradient poorly.", "The gradient at Pt1 and Pt2 is what is left of large parts that cancel.", "At Pt1 and Pt2, a coarser mesh of k-points may change the gradient by up to a quarter, or by 0.04 × 10²¹ V/m² where it is small.", "We haven't compared a gradient at Pt1 and Pt2 with measurement, so the known error doesn't cover it."]}, "run_times": {"this_property": ["r²SCAN single point with electric field gradients (12 atoms, 720 k-points): 2.2 min on 4 vCPUs (Intel Xeon).", "r²SCAN single point with electric field gradients on a coarser k-mesh as a check (12 atoms, 320 k-points): 26 s on 4 vCPUs (Intel Xeon).", "r²SCAN single point (12 atoms, 320 k-points): 48 s on 4 vCPUs (AMD EPYC).", "Together these used 14 vCPU-minutes."]}}